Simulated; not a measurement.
{"formula": "Fe2NiAuN", "space_group": "P4/mmm", "property": "electric field gradients and quadrupole couplings", "method": {"name": "r²SCAN", "program": "our DFT code", "known_error": "These runs use our DFT code's usual PAW data, as the ground state did."}, "notes": ["The gradients are for atoms at rest. Vzz is the tensor's principal value of largest size. A coupling is the size of eQVzz/h, for the isotope's tabulated quadrupole moment Q (Stone, IAEA, INDC(NDS)-0833, 2021).", "Spin–orbit coupling is left out, which can move the gradients at and beside Au. In our tests it moved some heavy elements' by next to nothing, and Bi's in Bi₂Se₃ by over half.", "The gradients are those of the magnetic state, whose order, uneven filling of the orbitals or slight distortion can give a site a gradient or an asymmetry that the structure's symmetry forbids. Where it makes a site's atoms differ, the largest is given. An NQR line leaves out the hyperfine field of that order, which would split it.", "The remaining notes are on the crystal's structure and ground state.", "r²SCAN can give a metal moments that are too large, or that the real one lacks, and can choose the wrong order."], "caution": "Some of these results are doubtful; see the notes after them.", "structure": {"cell": {"a": 3.892, "c": 3.858}, "sites": [["Fe", "2e", 0, 0.5, 0.5], ["Ni", "1a", 0, 0, 0], ["Au", "1c", 0.5, 0.5, 0], ["N", "1b", 0, 0, 0.5]], "relaxed_in": "r²SCAN", "starting_structure": "a calculated one from the Alexandria database"}, "values": {"sites": {"Fe": {"Vzz_1e21_V_per_m2": -4.67, "asymmetry": 0.76}, "Ni": {"Vzz_1e21_V_per_m2": 2.92, "asymmetry": 0.02, "isotope": "61Ni", "quadrupole_coupling_size_MHz": 11.4, "highest_NQR_line_MHz": 5.72}, "Au": {"Vzz_1e21_V_per_m2": -1.39, "asymmetry": 0.75, "Vzz_axis": "along c", "isotope": "197Au", "quadrupole_coupling_size_MHz": 18.4, "highest_NQR_line_MHz": 10.0}, "N": {"Vzz_1e21_V_per_m2": 1.01, "asymmetry": 0.44, "isotope": "14N", "quadrupole_coupling_size_MHz": 0.501, "highest_NQR_line_MHz": 0.431}}}, "ground_state": {"method": "r²SCAN", "program": "our DFT code", "energy_above_hull_meV_per_atom": 5, "magnetic_order": "antiferromagnetic"}, "notes_on_the_results": {"notes": ["By Löwdin's projections in our DFT code, Au's d orbitals hold 9.71 electrons, and dxy + dx²−y² − (dxz + dyz)/2 − dz² is +0.03, with z along the axis of Vzz. These counts move charge from anions to cations, so they compare only between sites with like neighbours, and to about 0.03 electron. A positive imbalance makes Vzz more positive, but uneven p orbitals, which aren't counted, often outweigh it.", "The gradient at Au is less sure than the known error says. Those of linear gold(I) were 11 to 38% too small, and those of square-planar gold(III) up to 1.9 mm/s off, most of all where the measured one is near zero.", "The gradient at Ni is less sure than the known error says. In our repeats of gradients over 0.3 × 10²¹ V/m² that passed our other checks, our DFT code's and VASP's sizes differed by over a quarter at 17 of 48 sites of Ni, against 4% of the sites of most other elements.", "At Fe, Ni and N, a coarser mesh of k-points may change the gradient by up to a quarter, or by 0.04 × 10²¹ V/m² where it is small.", "The remaining notes are on the crystal's structure and ground state.", "In its magnetic order, a distortion strains the crystal by up to 2.7%, which is averaged out in the structure that is given."]}, "run_times": {"this_property": ["Our DFT code, r²SCAN single point with electric field gradients (10 atoms, 15×15×15 k-mesh, spin-polarised): 2.5 min on 16 vCPUs (Intel Xeon).", "Our DFT code, r²SCAN single point with electric field gradients on a coarser k-mesh as a check (10 atoms, 1,536 k-points, spin-polarised): 43 s on 16 vCPUs (Intel Xeon).", "Our DFT code, r²SCAN single point (10 atoms, 9×9×9 k-mesh, spin-polarised): 29 s on 16 vCPUs (AMD EPYC).", "Together these used 58 vCPU-minutes."]}}